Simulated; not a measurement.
{"material": "P-6m2 NbN(10-10) on Im-3m Fe(100)", "family": "joints between two conductors", "design": {"substrate": "Fe", "film": "NbN P-6m2", "fit": 1}, "method": "One abrupt interface between two stoichiometric slabs in vacuum, at 0 K, with the film strained to the substrate. Indices are on the axes of each space group's standard setting. Each crystal was relaxed beforehand in r²SCAN+rVV10 in VASP. The learned potential PET-MAD ranked its faces and endings, and with D3 chose the arrangement, and but for magnetic metals and some other magnets set the film's thinning and inner displacements and each slab's far face, which DFT holds as they are. r²SCAN+rVV10 in our DFT code (PAW, 480 eV, dipole correction) relaxed up to 6 Å on each side of the interface, and the same atoms of each slab alone, for up to three pairs of endings. The values are those of the pair with the highest work of separation less the cost of its two cuts, which is the potential's less what the bare slabs gain in DFT.", "check_against_measurements": {"summary": "The works were compared with published values for 30 pairs. The 6 pairs of solid elements, whose values rest on estimated surface energies, were 0.27 J/m² off (root mean square), but the 24 of a metal on a carbide, nitride or boride, mostly measured as liquid drops and then raised by 28% (the median by which the solid metals' calculated surface energies exceed their liquids' measured surface tensions), were 1.3 J/m² too high on average, and their differences hardly beat predicting none (1.15 against 1.26 J/m²). The work functions of 41 faces, nearly all of elements, were 0.31 eV off, and 0.11 eV too low on average. Works between other compounds, and the distance, are unchecked. About a fifth of the library was added after this comparison: most of its magnets, ordered alloys and semimetals, every crystal of over 24 atoms, and those with Pr, Nd or a noble gas.", "properties": {"work of separation": {"bar": "missed, with an error in a change of 1.18 J/m², against a bar of 0.45 and 1.44 for predicting no change", "least_change_taken_as_resolved": "1.45 J/m²"}, "contact potential": {"bar": "missed, with an error in a change of 0.41 eV, against a bar of 0.30 and 0.82 for predicting no change", "least_change_taken_as_resolved": "0.45 eV"}}}, "warnings": ["Nothing tests how far the two crystals would react in time, or whether this interface could be grown. Other faces, endings or oxygen contents can give very different values."], "substrate": {"formula": "Fe", "space_group": "Im-3m", "lattice_lengths_A": [2.855, 2.855, 2.855], "face": "(100)", "cells_in_the_ending": 1, "outer_planes_before_relaxing": "Fe, Fe at 1.4 Å, Fe at 2.9 Å", "bare_work_function_eV": 3.84}, "film": {"formula": "NbN", "space_group": "P-6m2", "lattice_lengths_A": [2.948, 2.948, 2.873], "face": "(10-10)", "cells_in_the_ending": 1, "outer_planes_before_relaxing": "N, Nb at 0.9 Å, N at 2.6 Å", "on_the_relaxed_bare_face": "each element's outermost atom lies at a depth of 0.0 Å for N and 0.6 Å for Nb", "note": "The lattice lengths are the unstrained crystal's, and the bare levels the strained film's.", "bare_work_function_eV": 5.65}, "fit": "1 cell of NbN(10-10) on 1 of Fe(100), with [1-210] along [001], in 8.2 Å² and 19 atoms; the film is strained by −0.6% and −3.2% in the plane and +1.1% along its normal", "values": {"work_of_separation_J_per_m2": 2.87, "shortest_distance_across_A": 2.12, "contact_potential_eV": 1.82}, "standard_errors": {}, "definitions": {"work_of_separation_J_per_m2": "The energy to part the interface into two relaxed slabs, with the film still strained.", "shortest_distance_across_A": "The shortest distance between an atom of the substrate and one of the film.", "contact_potential_eV": "The film's work function less the substrate's, on the bare faces that join."}, "search": ["the learned potential PET-MAD, with D3's dispersion, relaxed 32 placings, and has a work of separation of 5.91 J/m² for this one", "NbN ends, before relaxing and in one cell of its face, in N, Nb at 0.9 Å, N at 2.6 Å", "the potential has no spin, and was given Cr in place of Fe", "in the search, ferromagnetic Fe kept its bulk's structure throughout"], "other_endings": [], "bonding": "shortest distance across 2.12 Å (N–Fe, the film's atom first); contacts within 1.17 times their covalent radii and 0.7 Å of both atoms' shortest: N–Fe 24.5 per nm² at 2.12 Å, Nb–Fe 24.5 per nm² at 2.77 Å", "structure": {"cell_A": [[2.855, 0.0, 0.0], [0.0, 2.855, 0.0], [0.0, 0.0, 38.4]], "symbols": "Fe Fe Fe Fe Fe Fe Fe Fe Fe Nb N Nb N Nb N Nb N Nb N", "substrate_atoms": 9, "positions_from_the_learned_potential_A": [[0.0, 0.0, 7.15], [1.43, 1.43, 8.57], [0.0, 0.0, 10.0], [1.43, 1.43, 11.43], [0.0, 0.0, 12.86], [1.43, 1.43, 14.28], [0.0, 0.0, 15.71], [1.43, 1.43, 17.14], [0.0, 0.0, 18.57], [1.43, 0.01, 31.25], [2.85, 1.43, 30.36], [2.85, 0.0, 28.68], [1.42, 1.43, 27.8], [1.43, 0.0, 26.09], [0.0, 1.43, 25.22], [2.85, 0.0, 23.51], [1.43, 1.43, 22.64], [1.43, 0.0, 20.91], [0.0, 1.43, 20.08]], "relaxed_positions_A": [[0.0, 0.0, 7.15], [1.43, 1.43, 8.57], [0.0, 0.0, 10.0], [1.43, 1.43, 11.43], [0.0, 0.0, 12.86], [1.43, 1.43, 14.26], [0.0, 0.0, 15.69], [1.43, 1.43, 17.08], [0.0, -0.0, 18.6], [1.43, 0.0, 31.31], [2.85, 1.43, 30.42], [2.85, 0.0, 28.74], [1.43, 1.43, 27.86], [1.43, 0.0, 26.15], [0.0, 1.43, 25.28], [2.86, 0.0, 23.56], [1.43, 1.43, 22.69], [1.43, 0.0, 20.98], [0.0, 1.43, 20.17]], "largest_force_eV_per_A": 0.049}, "run_times": ["structure search with the learned potential PET-MAD and D3 (19 atoms): 58 s on 16 vCPUs (AMD EPYC).", "r²SCAN+rVV10 relaxation of a slab in our DFT code, 3 runs (9 to 19 atoms): 15 to 240 s each on 16 vCPUs (AMD EPYC, Intel Xeon).", "r²SCAN+rVV10 single point of a slab in our DFT code, 3 runs (9 to 19 atoms): 14 to 92 s each on 16 vCPUs (AMD EPYC, Intel Xeon)."]}